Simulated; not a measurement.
{"reaction": "[Fe(NH₃)₃(H₂O)₃]³⁺ + NH₃ ⇌ [Fe(NH₃)₄(H₂O)₂]³⁺ + H₂O", "what": "Binding of NH₃, to give Fe(III) with 4 × ammonia, at a net charge of +3", "ligand": {"name": "ammonia", "as_a_neutral_molecule": "NH₃", "SMILES_without_its_movable_protons,_and_with_its_donors_numbered": "[NH3:1]"}, "about": "An equilibrium in water at 25 °C and infinite dilution, of the sort that decides what wet etches, cleans and polishes dissolve and keep in solution. A complex here has one central atom, and is given in its lowest form found, with whatever number of bound waters that has. Ions and ligands are crossed to fill series, so many of these species would really precipitate, polymerise or react further, or form too slowly to be seen, and none of that is considered.", "series": ["Binding of NH₃, to give M(III) with 4 × ammonia, at a net charge of +3", "Binding of L, with a charge of 0, to give Fe(III) with 4 × L, at a net charge of +3", "Binding of NH₃, to give Fe(III) with n × ammonia, at a net charge of +3"], "method": {"solvent": "There are two models of the water, both inside a continuum. The fuller one gives each solute 12 explicit outer waters, beyond any that are bound to its centre. The other has no outer waters. The continuum has no hydrogen bonds, and hydrates small or highly charged ions too weakly, so without outer waters a reaction that neutralises charge is often too favourable by many powers of ten.", "structures": "The learned potential OrbMol-v2, with a cheap continuum and corrections from DFT, searched the number of bound waters, the donors, the protons' places, the shape and the conformation. The lowest forms were then relaxed in B3LYP-D4 by PySCF, in C-PCM water with SMD's radii, with def2-SVP on H to F, def2-TZVP on heavier atoms (less the main groups' f functions), and diffuse functions on N, chalcogens and halogens. They were ranked by their free energy in ωB97M-V, the main method, less 8 kJ/mol for each bound water, which is our estimate of its gain from outer waters. The lowest was given outer waters, as were any close second and any likely form with one or two more bound waters, which may last only among outer ones. The lowest of those was then taken, by that method and the potential's vibrations, or by DFT's own where those were in doubt. It's used in every method. The model with no outer waters uses the form from which that cluster was begun, which needn't be its own lowest. Except under its clusters, a species is described below as it is with no outer waters.", "outer_waters": "The learned potential searched about 250 arrangements of the outer waters on that form, and B3LYP-D4 relaxed the whole of the likeliest cluster in which the solute keeps its protons and ligands. Its vibrations are from one-sided differences of DFT's forces, less the potential's estimate of their anharmonic error. A solute X has the chemical potential of X(H₂O)₁₂, less that of (H₂O)₁₂ at a twelfth of the liquid's concentration. One minimum so stands for the liquid's many arrangements. Bound waters may come off as it relaxes, which leaves more than 12 outer ones, and those further ones are subtracted at water's own chemical potential. The solute's conformation isn't searched again among the waters, so it may keep an inner hydrogen bond that they would really open. A free ligand, or an ion with only water's ligands, usually has the mean of two or three independent searches. Any CCSD(T) value with outer waters is ωB97M-V's, plus what CCSD(T) changes in the reaction without them, in which each proton is for this counted as H₃O⁺ less H₂O. There is none if a species has another form among the waters.", "free_energies": "All methods share the terms for nuclear motion: a rigid rotor with B3LYP-D4's unscaled harmonic vibrations, from differences of its forces, with Grimme's free-rotor entropy for modes under about 100 cm⁻¹. Small imaginary wavenumbers, which waters' nearly free turns often give, count as real. The terms include the spin's multiplicity and the symmetry number, which for a complex and its clusters is that of its donors on the nearest ideal polyhedron, halved if it's chiral and its ligand isn't. A linear complex has the whole molecule's, if that is larger. Other forms, conformers and orbital degeneracy aren't counted. Solutes are at 1 mol/L, and water is the pure liquid.", "stand_ins": "So it searched again, with a closed-shell element standing in for the centre, for the forms of [Fe(NH₃)₃(H₂O)₃]³⁺, and for the forms of [Fe(NH₃)₄(H₂O)₂]³⁺. DFT relaxed both results with the real element, and the second was taken if it was clearly lower or a new form.", "energies": "Final energies are single points by PySCF, in the def2-TZVPD basis with density fitting, in SMD's continuum of water at 25 °C, with SMD18's radii for Br and I and at least 2 Å for each metal. Elements past Kr have def2's scalar-relativistic core potentials, and there is no other relativity, no spin–orbit coupling and no counterpoise correction. The second continuum is C-PCM, with 1.2 times the van der Waals radii (1.32 Å for H, and at least 2.4 Å for metals) and no surface tensions. The values in a vacuum are on the same structures. There most ions with two or more negative charges don't bind their last electrons, which only the basis holds in. Open shells are unrestricted. Several fillings of the centre's open shell were tried where its levels lie close.", "water": "With outer waters, a water molecule's chemical potential is the step from (H₂O)₁₂ to (H₂O)₁₃, by the means of about 16 searches of each. Without them, it's that of one molecule in the continuum, at 55.34 mol/L.", "properties": "Charges, spins and Wiberg's bond orders are of ωB97M-V's orbitals in SMD, in intrinsic atomic orbitals that are built on the free atoms' Hartree–Fock orbitals. The frontier levels are that calculation's too, where the lowest empty one is often a diffuse state, and the dipole is about the centre of mass.", "tests": "Of 464 species that were searched again with twice the starts, 13 came out over 14 kJ/mol lower with outer waters, which is 2.5 powers of ten in a constant, and 13 as much higher. The largest fall was 25 kJ/mol. Of 925 searches of outer waters on ions that had several, 1 ended over 25 kJ/mol above their middle one, or the lower of two. Such a stray is left out, but wouldn't be noticed in a complex with a ligand, which nearly always has only one. In 189 reactions with no outer waters, ωB97M-V/def2-QZVPPD was 2.9 kJ/mol from the main method on average (4.2% of their free energies' mean size). In 189 reactions with no outer waters, ωB97M-V by Psi4 was 0.9 kJ/mol from the main method on average (1.3% of their free energies' mean size).", "runs": "The runs below include those on rival forms, whose warnings needn't apply to the forms that are used."}, "results": [{"model": "with 12 outer waters", "equation": "[Fe(NH₃)₃(H₂O)₃]³⁺ + NH₃ ⇌ [Fe(NH₃)₄(H₂O)₂]³⁺ + H₂O", "known_error": "Against 553 binding constants that were measured, or follow from measured constants, ωB97M-V's values with 12 outer waters were 2.5 powers of ten off on average (50% of their mean size), with a mean error of +1.8. The other methods' average misses were: PBE0-D3(BJ) 3.3, r²SCAN-D4 2.9, CCSD(T) 2.5 (on 131). Between like-charged cases that differ only in the ion or the ligand, the 2741 changes were off by 67% of their measured mean size, and 92% of the 1754 of a power of ten or more had the right sign. Within one oxidation state, the 2708 changes were off by 67% of their measured mean size, and 92% of the 1736 of a power of ten or more had the right sign. The check of ωB97M-V, whose marks were 2 powers of ten, 50% and 85%, was missed. For the 270 with a ligand that we class, like this one, as binding by one donor, the mean error was +0.3, with a standard deviation of 1.9. For the 19 with this ion, the mean error was +2.4, with a standard deviation of 4.2. For the 23 with this ligand, the mean error was +1.3, with a standard deviation of 1.1. Too few have this case's charges to give an error for those.", "scatter": "Independent searches of one solute's outer waters scatter by about 6 kJ/mol, which here is a standard deviation of about 1.5 in the value.", "log₁₀ K of binding": {"ωB97M-V": 2.0, "PBE0-D3(BJ)": 2.1, "r²SCAN-D4": 0.4}, "agreement": "The 3 methods agree in sign, and span 1.7, or 85% of ωB97M-V's value. They share the structures and the model of the water, whose errors aren't in that spread."}, {"model": "with no outer waters", "equation": "[Fe(NH₃)₃(H₂O)₃]³⁺ + NH₃ ⇌ [Fe(NH₃)₄(H₂O)₂]³⁺ + H₂O", "known_error": "Against 553 binding constants that were measured, or follow from measured constants, ωB97M-V's values with no outer waters were 9.3 powers of ten off on average (185% of their mean size), with a mean error of +9.3. The other methods' average misses were: PBE0-D3(BJ) 10.0, r²SCAN-D4 10.1, LC-ωPBE-D3(BJ) 10.4, CCSD(T) 9.1 (on 188). Between like-charged cases that differ only in the ion or the ligand, the 2741 changes were off by 121% of their measured mean size, and 93% of the 1754 of a power of ten or more had the right sign. Within one oxidation state, the 2708 changes were off by 120% of their measured mean size, and 93% of the 1736 of a power of ten or more had the right sign. The check of ωB97M-V, whose marks were 2 powers of ten, 50% and 85%, was missed. For the 270 with a ligand that we class, like this one, as binding by one donor, the mean error was +6.9, with a standard deviation of 5.1. For the 19 with this ion, the mean error was +18.2, with a standard deviation of 9.7. For the 23 with this ligand, the mean error was +3.0, with a standard deviation of 1.5. Too few have this case's charges to give an error for those.", "log₁₀ K of binding": {"ωB97M-V": 4.4, "PBE0-D3(BJ)": 5.2, "r²SCAN-D4": 4.5, "LC-ωPBE-D3(BJ)": 5.4}, "agreement": "The 4 methods agree in sign, and span 1.0, or 23% of ωB97M-V's value. They share the structures and the model of the water, whose errors aren't in that spread.", "in_another_continuum": {"ωB97M-V in C-PCM": 5.8}}], "free_energy's_parts_kJ_per_mol": {"ωB97M-V energy in a vacuum": -59.6, "ωB97M-V SMD solvation": 20.9, "B3LYP-D4 nuclear motion, with spin and symmetry": 13.4, "total with no outer waters": -25.3, "ωB97M-V change to the model with outer waters": 14.1, "total with 12 outer waters": -11.2}, "species": [{"species": "[Fe(NH₃)₃(H₂O)₃]³⁺", "spin": "sextet", "spins_tried": ["sextet", "doublet"], "ωB97M-V_⟨S²⟩": 8.754, "coordination_number": 6, "shape": "octahedral", "opposite_each_other": ["H₂O and NH₃", "H₂O and NH₃", "H₂O and NH₃"], "bonds_to_the_centre": [{"donor": "NH₃", "B3LYP-D4_lengths_Å": [2.105, 2.105, 2.107], "ωB97M-V_bond_orders": [0.32, 0.32, 0.31]}, {"donor": "H₂O", "B3LYP-D4_lengths_Å": [2.088, 2.091, 2.092], "ωB97M-V_bond_orders": [0.21, 0.21, 0.21]}], "ωB97M-V_charges_e": {"Fe": 1.96, "NH₃, on average": 0.21, "H₂O, on average": 0.14}, "ωB97M-V_spin_on_the_centre": 4.38, "most_positive_proton": {"on": "O", "ωB97M-V_charge_e": 0.453, "B3LYP-D4_bond_length_Å": 0.973}, "ωB97M-V_levels_eV": {"highest filled": -11.689, "lowest empty": -2.194}, "ωB97M-V_dipole_D": 2.42, "ωB97M-V_SMD_solvation_energy_kJ_per_mol": -1870.3, "B3LYP-D4_zero_point_energy_kJ_per_mol": 497.2, "symmetry_number": 3, "searched": {"relaxations by the learned potential": 1056, "constitutions ranked by DFT": 32, "forms that DFT began to relax": 39}, "other_forms": [{"form": "[Fe(NH₃)₃(H₂O)₃]³⁺", "spin": "doublet", "shape": "octahedral", "donors": {"NH₃": 3, "H₂O": 3}, "free_energy_above_it_with_no_outer_waters_kJ_per_mol": {"ωB97M-V": 35.7, "PBE0-D3(BJ)": 66.0, "r²SCAN-D4": 30.7, "LC-ωPBE-D3(BJ)": 24.0}}, {"form": "[Fe(NH₃)₃(H₂O)₄]³⁺", "spin": "sextet", "shape": "capped octahedral", "donors": {"NH₃": 3, "H₂O": 4}, "free_energy_above_it_with_no_outer_waters_kJ_per_mol": {"ωB97M-V": 43.7, "PBE0-D3(BJ)": 47.1, "r²SCAN-D4": 34.6, "LC-ωPBE-D3(BJ)": 50.0}}, {"form": "[Fe(NH₃)₃(H₂O)₃]³⁺", "spin": "doublet", "shape": "octahedral", "donors": {"NH₃": 3, "H₂O": 3}, "free_energy_above_it_with_no_outer_waters_kJ_per_mol": {"ωB97M-V": 41.1, "PBE0-D3(BJ)": 72.0, "r²SCAN-D4": 36.5, "LC-ωPBE-D3(BJ)": 29.8}}], "forms_compared_with_outer_waters": {"about": "Each is from its own search, and as DFT left it. Their free energies are by ωB97M-V and the learned potential's vibrations, and are unsure by about 10 kJ/mol. ", "forms": [{"form": "[Fe(NH₃)₃(H₂O)₃]³⁺", "spin": "sextet", "shape": "octahedral", "donors": {"NH₃": 3, "H₂O": 3}, "free_energy_kJ_per_mol": 0}, {"form": "[Fe(NH₃)₃(H₂O)₃]³⁺", "spin": "doublet", "shape": "octahedral", "donors": {"NH₃": 3, "H₂O": 3}, "free_energy_kJ_per_mol": 13}]}, "its_clusters_with_outer_waters": [{"hydrogen_bonds_given_to_the_outer_waters": 8, "hydrogen_bonds_taken_from_them": 2, "ωB97M-V_charge_on_them_e": 0.62, "B3LYP-D4_bonds_to_the_centre_Å": {"NH₃": [2.126, 2.138, 2.141], "H₂O": [2.044, 2.056, 2.062]}, "ωB97M-V_chemical_potential_less_that_with_no_outer_waters_kJ_per_mol": -46.1}]}, {"species": "NH₃", "spin": "singlet", "most_positive_proton": {"on": "N", "ωB97M-V_charge_e": 0.304, "B3LYP-D4_bond_length_Å": 1.023}, "ωB97M-V_most_negative_donor's_charge_e": -0.91, "ωB97M-V_levels_eV": {"highest filled": -10.225, "lowest empty": 1.528}, "ωB97M-V_dipole_D": 2.06, "ωB97M-V_SMD_solvation_energy_kJ_per_mol": -13.8, "B3LYP-D4_zero_point_energy_kJ_per_mol": 88.7, "symmetry_number": 3, "searched": {"relaxations by the learned potential": 88, "constitutions ranked by DFT": 1, "forms that DFT began to relax": 1}, "its_clusters_with_outer_waters": [{"hydrogen_bonds_given_to_the_outer_waters": 0, "hydrogen_bonds_taken_from_them": 1, "ωB97M-V_charge_on_them_e": -0.11, "ωB97M-V_chemical_potential_less_that_with_no_outer_waters_kJ_per_mol": 13.4}, {"hydrogen_bonds_given_to_the_outer_waters": 0, "hydrogen_bonds_taken_from_them": 1, "ωB97M-V_charge_on_them_e": -0.12, "ωB97M-V_chemical_potential_less_that_with_no_outer_waters_kJ_per_mol": 7.4}, {"hydrogen_bonds_given_to_the_outer_waters": 1, "hydrogen_bonds_taken_from_them": 1, "ωB97M-V_charge_on_them_e": -0.1, "ωB97M-V_chemical_potential_less_that_with_no_outer_waters_kJ_per_mol": 12.0}]}, {"species": "[Fe(NH₃)₄(H₂O)₂]³⁺", "spin": "sextet", "spins_tried": ["sextet", "doublet"], "ωB97M-V_⟨S²⟩": 8.754, "coordination_number": 6, "shape": "octahedral", "opposite_each_other": ["H₂O and H₂O", "NH₃ and NH₃", "NH₃ and NH₃"], "bonds_to_the_centre": [{"donor": "NH₃", "B3LYP-D4_lengths_Å": [2.131, 2.131, 2.131, 2.134], "ωB97M-V_bond_orders": [0.28, 0.28, 0.28, 0.28]}, {"donor": "H₂O", "B3LYP-D4_lengths_Å": [2.081, 2.084], "ωB97M-V_bond_orders": [0.23, 0.23]}], "ωB97M-V_charges_e": {"Fe": 1.94, "NH₃, on average": 0.19, "H₂O, on average": 0.14}, "ωB97M-V_spin_on_the_centre": 4.38, "most_positive_proton": {"on": "O", "ωB97M-V_charge_e": 0.454, "B3LYP-D4_bond_length_Å": 0.974}, "ωB97M-V_levels_eV": {"highest filled": -10.913, "lowest empty": -2.064}, "ωB97M-V_dipole_D": 1.65, "ωB97M-V_SMD_solvation_energy_kJ_per_mol": -1832.4, "B3LYP-D4_zero_point_energy_kJ_per_mol": 532.0, "symmetry_number": 8, "searched": {"relaxations by the learned potential": 1320, "constitutions ranked by DFT": 31, "forms that DFT began to relax": 37}, "other_forms": [{"form": "[Fe(NH₃)₄(H₂O)₂]³⁺", "spin": "doublet", "shape": "octahedral", "donors": {"NH₃": 4, "H₂O": 2}, "free_energy_above_it_with_no_outer_waters_kJ_per_mol": {"ωB97M-V": 16.3, "PBE0-D3(BJ)": 45.5, "r²SCAN-D4": 9.8, "LC-ωPBE-D3(BJ)": 3.0}}, {"form": "[Fe(NH₃)₄(H₂O)₂]³⁺", "spin": "doublet", "shape": "octahedral", "donors": {"NH₃": 4, "H₂O": 2}, "free_energy_above_it_with_no_outer_waters_kJ_per_mol": {"ωB97M-V": 16.8, "PBE0-D3(BJ)": 46.0, "r²SCAN-D4": 10.1, "LC-ωPBE-D3(BJ)": 3.4}}], "B3LYP-D4_harmonic_wavenumbers_cm⁻¹": "16 25 70 90 97 103 108 130 134 150 163 165 204 211 222 276 290 324 346 396 413 413 419 592 600 605 609 632 640 645 669 683 688 1227 1232 1234 1242 1567 1569 1570 1571 1573 1575 1578 1580 1602 1613 3429 3430 3430 3435 3541 3541 3541 3542 3543 3543 3543 3545 3716 3721 3790 3794", "B3LYP-D4_atoms_Å": "Fe 0.000 0.000 0.000; N 1.704 -0.876 0.933; H 2.438 -1.032 0.234; H 2.104 -0.280 1.665; H 1.501 -1.784 1.365; N 1.001 1.883 0.067; H 0.890 2.299 0.998; H 2.007 1.803 -0.111; H 0.630 2.558 -0.610; N -0.853 -1.922 -0.343; H -1.492 -1.932 -1.146; H -1.393 -2.222 0.475; H -0.143 -2.641 -0.518; N -1.781 0.977 -0.646; H -1.724 1.178 -1.650; H -2.621 0.407 -0.499; H -1.938 1.870 -0.166; O 0.779 -0.191 -1.923; O -0.785 0.175 1.919; H 0.345 -0.752 -2.590; H 1.124 0.584 -2.400; H -0.475 -0.401 2.640; H -1.740 0.300 2.059", "forms_compared_with_outer_waters": {"about": "Each is from its own search, and as DFT left it. Their free energies are by ωB97M-V and the learned potential's vibrations, and are unsure by about 10 kJ/mol. ", "forms": [{"form": "[Fe(NH₃)₄(H₂O)₂]³⁺", "spin": "sextet", "shape": "octahedral", "donors": {"NH₃": 4, "H₂O": 2}, "free_energy_kJ_per_mol": 0}, {"form": "[Fe(NH₃)₄(H₂O)₂]³⁺", "spin": "doublet", "shape": "octahedral", "donors": {"NH₃": 4, "H₂O": 2}, "free_energy_kJ_per_mol": 9}]}, "its_clusters_with_outer_waters": [{"hydrogen_bonds_given_to_the_outer_waters": 12, "hydrogen_bonds_taken_from_them": 1, "ωB97M-V_charge_on_them_e": 0.58, "B3LYP-D4_bonds_to_the_centre_Å": {"NH₃": [2.136, 2.137, 2.147, 2.15], "H₂O": [2.049, 2.065]}, "ωB97M-V_chemical_potential_less_that_with_no_outer_waters_kJ_per_mol": -30.0}], "the_first_cluster's_B3LYP-D4_atoms_Å": "Fe 0.000 0.000 0.000; N 1.779 -1.060 0.523; H 1.843 -1.969 0.059; H 2.603 -0.507 0.244; H 1.838 -1.219 1.535; N 0.890 1.817 0.687; H 0.569 2.090 1.626; H 1.912 1.743 0.719; H 0.667 2.589 0.045; N -0.934 -1.732 -0.866; H -1.729 -1.472 -1.465; H -1.289 -2.362 -0.142; H -0.276 -2.263 -1.443; N -1.765 1.174 -0.343; H -2.496 0.649 -0.830; H -2.154 1.507 0.546; H -1.558 1.995 -0.916; O 0.764 0.300 -1.894; O -0.783 -0.495 1.828; H 0.104 0.394 -2.649; H 1.438 1.028 -2.035; H -0.117 -0.756 2.530; H -1.390 0.194 2.231; O -4.148 2.233 -2.573; H -4.421 2.444 -1.667; H -3.929 1.272 -2.556; O -1.703 3.173 -3.290; H -1.815 3.817 -4.006; H -2.622 2.937 -2.992; O 3.780 1.056 -0.173; H 3.458 1.571 -0.944; H 4.731 1.227 -0.121; O 0.036 2.735 3.451; H 0.562 2.216 4.104; H 0.089 3.658 3.740; O -0.960 0.635 -3.840; H -0.644 0.475 -4.742; H -1.187 1.601 -3.784; O 0.294 3.853 -1.510; H -0.452 3.668 -2.132; H 0.335 4.817 -1.428; O 1.504 1.083 5.118; H 1.165 0.997 6.024; H 2.434 1.341 5.223; O -2.246 1.520 2.692; H -2.885 1.398 3.410; H -1.500 2.052 3.072; O 2.011 -2.156 -2.662; H 1.828 -2.274 -3.605; H 1.618 -1.288 -2.440; O 1.130 -1.135 3.523; H 0.993 -1.918 4.078; H 1.294 -0.388 4.147; O 2.413 2.345 -2.225; H 1.723 3.032 -2.033; H 2.724 2.508 -3.128; O -3.181 -0.399 -2.613; H -2.425 -0.156 -3.199; H -3.717 -1.028 -3.118"}], "run_times": ["a search by a learned potential (OrbMol-v2, with a cheap continuum), with single points by B3LYP-D4 in C-PCM water in PySCF, 5 runs (3 to 25 atoms): 18 to 343 s each on 8 vCPUs (AMD EPYC, Intel Xeon).", "relaxation of the likeliest forms by B3LYP-D4 in C-PCM water, in PySCF, 10 runs (22 to 26 atoms): 212 to 2,082 s each on 8 vCPUs (AMD EPYC, Intel Xeon).", "a search by a learned potential (OrbMol-v2, with a cheap continuum), with single points and forces by B3LYP-D4 in C-PCM water in PySCF, 2 runs (22 to 25 atoms): 310 to 399 s each on 8 vCPUs (Intel Xeon).", "a search by a learned potential (OrbMol-v2, with a cheap continuum and a closed-shell stand-in for the centre), with single points and forces by B3LYP-D4 in C-PCM water in PySCF (22 atoms): 387 s on 8 vCPUs (AMD EPYC).", "relaxation of the likeliest forms by B3LYP-D4 in C-PCM water, in PySCF, 2 runs (3 to 4 atoms): 17 to 23 s each on 4 vCPUs (AMD EPYC).", "vibrations by B3LYP-D4 in C-PCM water, in PySCF, 2 runs (3 to 4 atoms): 5 to 7 s each on 4 vCPUs (AMD EPYC).", "def2-TZVPD single points in PySCF, in four functionals in SMD water, and in ωB97M-V also in C-PCM and a vacuum, 19 runs (3 to 26 atoms): 11 to 897 s each on 4 vCPUs (AMD EPYC, Intel Xeon).", "vibrations by B3LYP-D4 in C-PCM water, in PySCF, 7 runs (22 to 25 atoms): 454 to 646 s each on 16 vCPUs (AMD EPYC, Intel Xeon).", "a search of outer waters by a learned potential (OrbMol-v2, with a cheap continuum), 7 runs (40 to 59 atoms): 514 to 1,538 s each on 32 vCPUs (AMD EPYC, Intel Xeon).", "relaxation with outer waters by B3LYP-D4 in C-PCM water, in PySCF, 6 runs (40 to 59 atoms): 252 to 2,108 s each on 16 vCPUs (AMD EPYC, Intel Xeon).", "def2-TZVPD single points in PySCF, in three functionals in SMD water, 3 runs (58 to 59 atoms): 1,821 to 2,790 s each on 16 vCPUs (AMD EPYC, Intel Xeon).", "vibrations with outer waters by B3LYP-D4 in C-PCM water, in PySCF, 10 runs (40 to 59 atoms): 763 to 2,632 s each on 32 vCPUs (AMD EPYC).", "def2-TZVPD single points in PySCF, in three functionals in SMD water, 3 runs (40 atoms): 663 to 699 s each on 8 vCPUs (AMD EPYC).", "a search by a learned potential (OrbMol-v2, with a cheap continuum), with single points by B3LYP-D4 in C-PCM water in PySCF, 3 runs (23 to 26 atoms): 142 to 260 s each on 16 vCPUs (AMD EPYC).", "a search by a learned potential (OrbMol-v2, with a cheap continuum), with single points and forces by B3LYP-D4 in C-PCM water in PySCF, 2 runs (26 atoms): 264 to 381 s each on 16 vCPUs (AMD EPYC).", "a search by a learned potential (OrbMol-v2, with a cheap continuum and a closed-shell stand-in for the centre), with single points and forces by B3LYP-D4 in C-PCM water in PySCF (26 atoms): 293 s on 16 vCPUs (Intel Xeon).", "relaxation with outer waters by B3LYP-D4 in C-PCM water, in PySCF (59 atoms): 2,209 s on 32 vCPUs (AMD EPYC).", "def2-TZVPD single points in PySCF, in three functionals in SMD water (59 atoms): 1,790 s on 32 vCPUs (AMD EPYC)."]}